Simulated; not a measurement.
{"formula": "Sr15Ca4Mg", "space_group": "P4/mmm", "property": "electric field gradients and quadrupole couplings", "method": {"name": "r²SCAN", "program": "dft", "known_error": "In our tests on 74 crystals, none a known magnet or with a U, 83 quadrupole couplings lay typically 10% from the measured ones, but small ones can be far off, and in four salts with nearly degenerate d orbitals Fe's Mössbauer splittings were mostly 1.6 to 3 times too large."}, "notes": ["The gradients are for atoms at rest. Vzz is the tensor's principal value of largest size. A coupling is the size of eQVzz/h, for the isotope's tabulated quadrupole moment Q (Stone, IAEA, INDC(NDS)-0833, 2021). A site's number counts its element's sites in the structure's order.", "The gradients are those of the magnetic state, whose order, uneven filling of the orbitals or slight distortion can give a site a gradient or an asymmetry that the structure's symmetry forbids. Where it makes a site's atoms differ, the largest is given. An NQR line leaves out the hyperfine field of that order, which would split it."], "caution": "Some of these results are doubtful; see the notes after them.", "structure": {"cell": {"a": 5.933, "c": 29.368}, "sites": [["Sr", "1a", 0, 0, 0], ["Sr", "2e", 0, 0.5, 0.5], ["Sr", "2g", 0, 0, 0.1912], ["Sr", "2g", 0, 0, 0.3973], ["Sr", "4i", 0, 0.5, 0.0898], ["Sr", "4i", 0, 0.5, 0.2945], ["Ca", "2h", 0.5, 0.5, 0.1926], ["Ca", "2h", 0.5, 0.5, 0.3972], ["Mg", "1c", 0.5, 0.5, 0]], "relaxed_in": "r²SCAN", "starting_structure": "a calculated one from the Alexandria database"}, "values": {"sites": {"Sr1": {"Vzz_1e21_V_per_m2": 0.46, "asymmetry": 0.0, "isotope": "87Sr", "quadrupole_coupling_size_MHz": 3.37, "highest_NQR_line_MHz": 0.562}, "Sr2": {"Vzz_1e21_V_per_m2": 0.49, "asymmetry": 0.33, "isotope": "87Sr", "quadrupole_coupling_size_MHz": 3.65, "highest_NQR_line_MHz": 0.603}, "Sr3": {"Vzz_1e21_V_per_m2": null}, "Sr4": {"Vzz_1e21_V_per_m2": 0.4, "asymmetry": 0.0, "isotope": "87Sr", "quadrupole_coupling_size_MHz": 2.96, "highest_NQR_line_MHz": 0.494}, "Sr5": {"Vzz_1e21_V_per_m2": 0.68, "asymmetry": 0.64, "isotope": "87Sr", "quadrupole_coupling_size_MHz": 5.01, "highest_NQR_line_MHz": 0.807}, "Sr6": {"Vzz_1e21_V_per_m2": 0.56, "asymmetry": 0.6, "isotope": "87Sr", "quadrupole_coupling_size_MHz": 4.15, "highest_NQR_line_MHz": 0.671}, "Ca1": {"Vzz_1e21_V_per_m2": 0.03}, "Ca2": {"Vzz_1e21_V_per_m2": -0.11, "asymmetry": 0.0, "isotope": "43Ca", "quadrupole_coupling_size_MHz": 0.11, "highest_NQR_line_MHz": 0.024}, "Mg": {"Vzz_1e21_V_per_m2": 0.44, "asymmetry": 0.0, "Vzz_axis": "along c", "isotope": "25Mg", "quadrupole_coupling_size_MHz": 2.1, "highest_NQR_line_MHz": 0.629}}}, "ground_state": {"method": "r²SCAN", "program": "dft", "energy_above_hull_meV_per_atom": 39, "magnetic_order": "ferromagnetic", "kind_of_order_is_decided_in_this_method": false}, "notes_on_the_results": {"notes": ["In 10²¹ V/m², Vzz comes out as −0.23 (asymmetry 0.00) at Sr3. That isn't given as a value, since it changes much with the k-points.", "At Sr1, Sr2, Sr4, Sr5, Sr6, Ca1 and Ca2, a coarser mesh of k-points may change the gradient by up to a quarter, or by 0.04 × 10²¹ V/m² where it is small.", "At Ca1 the asymmetry comes out as 0.00, and 43Ca's coupling and highest NQR line as 0.025 and 0.005 MHz. Only Vzz is given as a value, and it shows only that the gradient is near zero, since in a metal so small a one may be mostly the k-mesh's noise.", "The remaining notes are on the crystal's structure and ground state.", "The magnetic order is undecided, since the lowest states are too close to rank with confidence. DFT often gives a metal weak moments that the real one lacks, so this one's may not be real."]}, "run_times": {"this_property": ["r²SCAN single point with electric field gradients, 2 runs (20 atoms, spin-polarised): 2.4 min (98 k-points) and 5.3 min (256 k-points) on 16 vCPUs (AMD EPYC)."]}}